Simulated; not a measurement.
{"formula": "Na2SnF6", "space_group": "P4_2/mnm", "property": "effective masses", "method": {"name": "r²SCAN without spin–orbit coupling or phonons, as the bare bands' conductivity masses, averaged over each edge's carriers at 300 K", "program": "The DFT code and BoltzTraP2 26.3.1", "known_error": "We have no test on bands as narrow as its holes', whose masses depend strongly on the functional, and whose real carriers often hop as small polarons, while in our tests the electrons' masses of 12 semiconductors were 8% off HSE06's."}, "notes": ["A carrier's mass is the harmonic mean over directions.", "The distance to the next band is the least at one k-point, among the states within 0.1 eV of the edge.", "A density-of-states mass gives the effective density of states at 300 K, and can lie under the conductivity mass where a band isn't parabolic.", "The remaining notes are on the crystal's structure and ground state.", "The gap of a halide in r²SCAN is typically 25 to 35% too narrow, by our tests."], "values": {"electron_mass_mₑ": 0.71, "electron_masses_by_direction_mₑ": {"in the ab plane": 0.72, "along c": 0.69}, "electron_density_of_states_mass_mₑ": 0.7, "effective_density_of_conduction_states_at_300_K_per_cm3": 1.5e+19, "conduction_bottom_at": "Γ", "distance_to_the_next_conduction_band_eV": 0.86, "hole_mass_mₑ": 8.3, "hole_masses_by_direction_mₑ": {"in the ab plane": 7.4, "along c": 11}, "hole_density_of_states_mass_mₑ": 6.5, "effective_density_of_valence_states_at_300_K_per_cm3": 4.1e+20, "valence_top_at": "Γ", "distance_to_the_next_valence_band_eV": 0.0}, "structure": {"cell": {"a": 5.043, "c": 10.069}, "sites": [["Na", "4e", 0, 0, 0.3363], ["Sn", "2a", 0, 0, 0], ["F", "4f", 0.2772, 0.2772, 0], ["F", "8j", 0.3135, 0.3135, 0.3549]], "relaxed_in": "r²SCAN", "starting_structure": "a calculated one from the Materials Project"}, "ground_state": {"method": "r²SCAN", "program": "dft", "energy_above_hull_meV_per_atom": 0, "magnetic_order": "none"}, "run_times": {"this_property": ["r²SCAN single point with band energies (18 atoms, 75 k-points, bands at 30 k-points): 11 s on 4 vCPUs (AMD EPYC).", "r²SCAN single point with band energies, 4 runs (18 atoms, 75 k-points): from 8 s (bands at 64 k-points) to 15 s (bands at 320 k-points) on 16 vCPUs (AMD EPYC), summing to 47 s.", "BoltzTraP2, band interpolation and Boltzmann transport (18 atoms, 10 bands, 170 irreducible k-points): 4 s on 4 vCPUs (Intel Xeon).", "Together these used 14 vCPU-minutes."]}}